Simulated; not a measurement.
{"material": "amorphous Ge₂₁As₁₈Se₆₁", "family": "infrared chalcogenide glasses", "design": {"base": "Se", "second": "As", "second_percent": 18, "third": "Ge", "third_percent": 21, "fourth": null, "fourth_percent": 0}, "nominal_atomic_percent": {"As": 18.0, "Ge": 21.0, "Se": 61.0}, "method": "One cell of this glass, which learned potentials quenched from the melt and DFT then relaxed. One cell's values scatter about the glass's. The melts were cooled under a load, which was chosen to bring six trial glasses near their measured densities. So fast a quench leaves more disorder than a real glass has, and the composition may really crystallise or unmix. VASP then calculated the cells in r²SCAN+rVV10 at one k-point, without spin. A cell counts as relaxed if no force is over 0.15 eV/Å. A learned potential proposes how the ions follow a strain or a field, and directions in which it slides are pinned. That can leave one cell's modulus a fifth too high. The moduli are Voigt's averages, an upper bound. Neighbours are counted within 0.4 Å of the sum of their covalent radii but not across four-membered rings, and their means are over the atoms. The mean bond length averages each kind of bond's median. The formation energy is from the elements' crystals and molecules, whose runs had their own cutoff and k-meshes, with no correction. The electrons' responses are plain r²SCAN's. The spectrum is of independent electrons on a finer mesh, with the empty bands raised by HSE06's shift. Tauc's line is fitted where α is 100,000 to 400,000 per cm. The index is at 1550 nm, from that spectrum alone. The index leaves out the defects' absorption, below the Tauc gap or under 0.25 eV in r²SCAN. A nearly gapless cell's index can be a fifth from the others'.", "check_against_measurements": {"summary": "Against measurements on chalcogenide films and glasses, this method's mean error, and its root-mean-square error in a change, were: density 3% low and 4% (32 cases, and 1 with no value); Young's modulus 14% low and 20% (32 cases); index 7% high and 11% (18 cases); dielectric constant κ 4% high and 24% (8 cases, and 2 with no value); Tauc gap 22% low and 29% (27 cases). Over amorphous materials of all sorts, they were 1% high and 2% for 50 bond lengths, and 1% high and 13% for 53 coordination numbers. Between like materials the Tauc gap did no better than predicting no change. There were too few cases to judge dielectric constant κ. No formation energy or thermal conductivity was compared.", "properties": {"density": {"bar": "met", "least_change_taken_as_resolved": "10%"}, "Young's modulus": {"bar": "missed, with an error in a change of 20%, against a bar of 13% and 44% for predicting no change", "least_change_taken_as_resolved": "22%"}, "refractive index": {"bar": "missed, with an error in a change of 11%, against a bar of 3.5% and 22% for predicting no change", "least_change_taken_as_resolved": "13%"}, "mean bond length": {"bar": "missed, with an error in a change of 2.7% among films, against a bar of 2% and 22% for predicting no change", "least_change_taken_as_resolved": "4%"}, "mean coordination number": {"bar": "missed, with an error in a change of 13% (15% among films), against a bar of 10% and 69% for predicting no change", "least_change_taken_as_resolved": "17%"}}, "failed": {"Tauc gap, between like materials": "an error in a change of 29%, against a bar of 9% and 24% for predicting no change"}}, "atoms_in_the_cell": {"As": 18, "Ge": 21, "Se": 61}, "density_g_per_cm3": 4.182, "youngs_modulus_gpa": 13.31, "mean_coordination": 2.58, "mean_bond_length_angstrom": 2.402, "formation_energy_ev_per_atom": -0.115, "bulk_modulus_gpa": 10.527, "shear_modulus_gpa": 5.162, "failures": [], "structure_from_the_learned_potential": {"cubic_cell_side_angstrom": 14.489, "positions_angstrom": {"As": [[4.879, 0.68, 13.898], [4.233, 5.946, 11.712], [3.98, 5.937, 9.265], [9.912, 12.001, 12.495], [10.481, 13.601, 1.953], [0.097, 5.538, 14.378], [0.024, 13.758, 6.45], [11.648, 6.478, 10.278], [4.067, 6.087, 0.81], [0.628, 6.636, 11.168], [10.182, 8.954, 5.875], [2.34, 4.373, 3.455], [9.177, 3.506, 6.796], [13.986, 1.183, 7.98], [10.751, 2.652, 3.738], [5.909, 3.68, 14.207], [2.692, 1.057, 6.249], [4.692, 5.196, 3.035]], "Ge": [[5.592, 8.705, 13.525], [9.114, 8.469, 13.002], [12.402, 3.279, 1.226], [6.727, 4.807, 8.325], [0.971, 11.89, 14.262], [2.026, 14.031, 12.294], [10.943, 0.11, 6.356], [3.163, 12.689, 8.042], [4.718, 9.803, 7.001], [12.955, 11.104, 2.305], [10.37, 14.391, 9.982], [8.229, 11.469, 14.19], [1.147, 9.951, 2.756], [13.419, 6.762, 6.239], [4.279, 1.662, 3.303], [10.572, 5.565, 6.732], [13.013, 0.451, 11.469], [6.003, 13.029, 4.824], [1.546, 8.35, 6.095], [12.327, 8.986, 12.46], [7.33, 9.663, 4.724]], "Se": [[4.325, 14.341, 11.735], [2.751, 8.891, 4.101], [1.157, 6.017, 6.045], [10.067, 2.796, 1.399], [7.205, 7.134, 12.743], [0.318, 12.07, 3.463], [12.829, 8.498, 10.057], [0.135, 7.756, 13.338], [2.076, 4.879, 11.968], [13.645, 2.568, 13.85], [11.727, 6.151, 4.677], [6.114, 10.751, 8.665], [6.173, 6.959, 9.058], [7.032, 1.755, 13.398], [4.831, 3.642, 9.109], [4.195, 11.483, 9.833], [8.773, 3.903, 9.155], [3.739, 8.304, 12.069], [7.223, 4.685, 5.991], [8.982, 8.184, 3.92], [10.754, 11.496, 3.056], [4.574, 13.879, 2.946], [9.182, 14.328, 7.916], [5.728, 8.175, 5.668], [8.591, 13.653, 11.387], [10.897, 6.921, 12.923], [0.793, 1.135, 11.015], [8.613, 10.742, 6.419], [13.086, 11.676, 0.006], [1.844, 14.083, 0.18], [5.093, 8.18, 1.332], [13.796, 9.098, 6.429], [0.82, 12.314, 8.222], [13.352, 5.028, 11.296], [1.168, 2.699, 7.122], [12.825, 0.314, 13.831], [5.994, 11.051, 13.36], [1.256, 11.81, 11.898], [1.735, 6.201, 1.724], [4.4, 2.598, 5.497], [3.853, 11.802, 5.875], [8.246, 13.399, 1.184], [2.156, 2.244, 2.417], [12.62, 5.372, 8.043], [9.45, 7.461, 7.642], [11.372, 1.976, 10.617], [13.557, 8.811, 2.482], [2.763, 8.945, 8.037], [2.347, 10.228, 0.737], [9.768, 0.428, 4.196], [3.879, 0.425, 8.236], [9.417, 10.017, 11.205], [12.71, 5.643, 1.372], [13.062, 2.221, 3.252], [9.194, 9.505, 0.632], [6.298, 11.135, 3.246], [5.947, 3.235, 2.343], [12.326, 12.701, 6.364], [12.178, 2.091, 6.602], [12.328, 13.035, 10.212], [3.764, 2.858, 13.746]]}}, "structure_relaxed_by_dft": {"cubic_cell_side_angstrom": 14.508, "positions_angstrom": {"As": [[4.676, 0.647, 13.976], [4.133, 5.947, 11.72], [3.903, 5.827, 9.27], [10.017, 12.106, 12.555], [10.666, 13.202, 1.177], [14.357, 5.405, 14.272], [14.412, 13.719, 6.512], [11.453, 6.694, 10.586], [4.11, 5.981, 0.758], [0.479, 7.004, 11.03], [10.227, 8.94, 5.803], [2.216, 4.411, 3.345], [9.298, 3.487, 6.778], [13.909, 1.094, 8.128], [10.719, 2.499, 3.813], [5.952, 3.586, 14.228], [2.593, 1.068, 6.3], [4.639, 5.232, 3.073]], "Ge": [[5.666, 8.673, 13.403], [9.101, 8.634, 12.935], [12.553, 3.227, 1.401], [6.72, 4.722, 8.285], [1.03, 11.79, 14.324], [1.903, 14.036, 12.311], [10.86, 0.073, 6.406], [3.15, 12.622, 8.013], [4.807, 9.785, 7.017], [13.026, 10.955, 2.405], [10.404, 0.05, 10.036], [8.185, 11.615, 14.179], [1.272, 9.825, 2.755], [13.498, 6.681, 6.308], [4.244, 1.708, 3.379], [10.596, 5.604, 6.77], [12.976, 0.601, 11.651], [6.062, 13.03, 4.802], [1.668, 8.249, 6.056], [12.533, 9.462, 12.263], [7.388, 9.72, 4.642]], "Se": [[4.235, 14.354, 11.794], [2.9, 8.742, 4.08], [1.224, 5.916, 6.13], [10.248, 2.585, 1.432], [7.308, 7.116, 12.641], [0.414, 11.875, 3.589], [12.674, 8.571, 9.86], [0.19, 8.425, 12.941], [1.891, 5.125, 11.986], [14.073, 2.953, 14.129], [11.748, 6.231, 4.735], [6.119, 10.791, 8.719], [6.064, 6.873, 8.958], [6.94, 1.565, 13.558], [4.832, 3.559, 9.109], [4.152, 11.457, 9.854], [8.77, 3.878, 9.126], [3.803, 8.319, 11.965], [7.237, 4.495, 5.972], [9.023, 8.219, 3.826], [10.916, 11.579, 3.086], [4.552, 13.943, 3.02], [9.15, 14.358, 8.029], [5.907, 8.19, 5.706], [8.692, 13.842, 11.537], [11.08, 7.295, 13.007], [0.775, 1.215, 11.101], [8.683, 10.794, 6.327], [13.182, 11.614, 0.119], [1.695, 14.096, 0.172], [5.184, 8.061, 1.199], [13.959, 9.021, 6.42], [0.818, 12.196, 8.186], [13.301, 5.309, 11.472], [1.101, 2.647, 7.288], [12.449, 0.377, 13.832], [5.938, 11.006, 13.275], [1.227, 11.782, 11.922], [1.762, 6.093, 1.567], [4.297, 2.62, 5.583], [3.882, 11.749, 5.862], [8.318, 13.378, 1.262], [2.188, 2.242, 2.331], [12.601, 5.377, 8.086], [9.387, 7.489, 7.576], [11.437, 2.146, 10.531], [13.728, 8.663, 2.472], [2.871, 8.839, 8.013], [2.551, 10.237, 0.792], [9.813, 0.283, 4.282], [3.833, 0.348, 8.235], [9.235, 10.18, 11.166], [12.742, 5.6, 1.527], [13.113, 2.206, 3.461], [9.088, 9.584, 0.583], [6.227, 11.132, 3.204], [5.95, 3.275, 2.497], [12.262, 12.653, 6.55], [12.185, 2.014, 6.684], [12.366, 13.23, 10.231], [3.756, 2.943, 13.778]]}}, "run_times": ["melt and quench on a learned NEP in LAMMPS, and an anneal on PET-MAD-S 1.6, 6 runs (100 atoms): 1,064 to 1,714 s each on 4 vCPUs (AMD EPYC).", "r²SCAN+rVV10 relaxation in VASP, 6 runs (100 atoms): 919 to 4,750 s each on 16 vCPUs (AMD EPYC).", "r²SCAN response to a field in VASP, 4 runs (100 atoms): 2,030 to 3,486 s each on 16 vCPUs (AMD EPYC).", "r²SCAN+rVV10 force constants in VASP, 4 runs (100 atoms): 647 to 724 s each on 16 vCPUs (AMD EPYC).", "r²SCAN+rVV10 elastic constants in VASP, 6 runs (100 atoms): 1,116 to 1,646 s each on 16 vCPUs (AMD EPYC).", "HSE06 levels in VASP, 4 runs (100 atoms): 194 to 288 s each on 16 vCPUs (AMD EPYC).", "r²SCAN optical spectrum in VASP, 4 runs (100 atoms): 437 to 539 s each on 16 vCPUs (AMD EPYC)."]}